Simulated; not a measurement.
{"formula": "MnIn2GaO6", "space_group": "P1", "property": "infrared spectrum", "method": {"name": "r²SCAN+U (U = 1.7 eV on Mn), from the harmonic vibrations at Γ and the Born charges, with those charges from Berry phases, and with the electronic permittivity in HSE06", "program": "dft", "known_error": "In our tests of r²SCAN on 200 measured infrared and Raman lines of 41 crystals, half of the frequencies were within 1.6% and nine in ten within 7%, soft ones worst, but no intensity was compared with a measurement; none of those tests was on a magnet."}, "notes": ["By symmetry, the optical modes are 27A, seen in both Raman and infrared spectra.", "Only a few kinds of bond are examined in naming a mode's motion, so it may also stretch others.", "The lines are at their harmonic, transverse frequencies. Stability away from Γ wasn't calculated. Intensities are areas, averaged over directions and for a mole of the formula as it's written. A relative one has the largest as 100. Only the main shares of the kinetic energy are given.", "The remaining notes are on the crystal's structure and ground state.", "In our tests on oxides, the gap in r²SCAN with a U missed measured ones by 0.5 eV on average, and was about as often too wide as too narrow.", "r²SCAN+U can choose the wrong magnetic order, or give one to a crystal that really has none."], "caution": "Some of these results are doubtful; see the notes after them.", "structure": {"cell": {"a": 5.204, "b": 5.278, "c": 5.481, "alpha": 62.02, "beta": 89.69, "gamma": 61.61}, "sites": [["Mn", "1a", 0, 0, 0], ["In", "1a", 0.2127, 0.5654, 0.6409], ["In", "1a", 0.7158, 0.563, 0.1394], ["Ga", "1a", 0.4979, 0.9966, 0.4933], ["O", "1a", 0.1308, 0.0841, 0.2827], ["O", "1a", 0.2781, 0.0815, 0.7964], ["O", "1a", 0.402, 0.4488, 0.3183], ["O", "1a", 0.6161, 0.5213, 0.776], ["O", "1a", 0.7864, 0.837, 0.2881], ["O", "1a", 0.8882, 0.8326, 0.8006]], "relaxed_in": "r²SCAN+U (U = 1.7 eV on Mn)", "starting_structure": "a calculated one from the Alexandria database"}, "values": {"infrared_active_lines": 27, "strongest_line_cm-1": 466, "its_intensity_km_per_mol": 1572, "total_intensity_km_per_mol": 7651, "highest_polar_longitudinal_frequency_cm-1": 686, "lines": [{"frequency_cm-1": 131, "symmetry": "A", "relative_intensity": 2, "raman_active": true, "kinetic_energy": "In 73%, Ga 16%"}, {"frequency_cm-1": 172, "symmetry": "A", "relative_intensity": 6, "raman_active": true, "kinetic_energy": "In 74%"}, {"frequency_cm-1": 179, "symmetry": "A", "relative_intensity": 2, "raman_active": true, "kinetic_energy": "In 71%, Ga 18%"}, {"frequency_cm-1": 188, "symmetry": "A", "relative_intensity": 4, "raman_active": true, "kinetic_energy": "In 53%, Ga 19%, Mn 17%"}, {"frequency_cm-1": 202, "symmetry": "A", "relative_intensity": 4, "raman_active": true, "kinetic_energy": "Ga 46%, In 36%"}, {"frequency_cm-1": 211, "symmetry": "A", "relative_intensity": 13, "raman_active": true, "kinetic_energy": "In 35%, Ga 34%, O 17%"}, {"frequency_cm-1": 232, "symmetry": "A", "relative_intensity": 28, "raman_active": true, "kinetic_energy": "O 40%, Mn 36%, In 15%"}, {"frequency_cm-1": 251, "symmetry": "A", "relative_intensity": 21, "raman_active": true, "kinetic_energy": "O 35%, In 31%, Ga 20%"}, {"frequency_cm-1": 260, "symmetry": "A", "relative_intensity": 6, "raman_active": true, "kinetic_energy": "O 73%"}, {"frequency_cm-1": 289, "symmetry": "A", "relative_intensity": 14, "raman_active": true, "kinetic_energy": "O 44%, Mn 26%, Ga 20%"}, {"frequency_cm-1": 300, "symmetry": "A", "relative_intensity": 11, "raman_active": true, "kinetic_energy": "O 82%"}, {"frequency_cm-1": 314, "symmetry": "A", "relative_intensity": 34, "raman_active": true, "kinetic_energy": "O 44%, Mn 34%, Ga 16%"}, {"frequency_cm-1": 326, "symmetry": "A", "relative_intensity": 27, "raman_active": true, "kinetic_energy": "O 86%"}, {"frequency_cm-1": 342, "symmetry": "A", "relative_intensity": 29, "raman_active": true, "kinetic_energy": "O 75%, Mn 21%"}, {"frequency_cm-1": 374, "symmetry": "A", "relative_intensity": 10, "raman_active": true, "kinetic_energy": "O 89%", "motion": "stretches Ga–O and Mn–O"}, {"frequency_cm-1": 387, "symmetry": "A", "relative_intensity": 2, "raman_active": true, "kinetic_energy": "O 85%"}, {"frequency_cm-1": 404, "symmetry": "A", "relative_intensity": 25, "raman_active": true, "kinetic_energy": "O 92%"}, {"frequency_cm-1": 439, "symmetry": "A", "relative_intensity": 48, "raman_active": true, "kinetic_energy": "O 89%"}, {"frequency_cm-1": 466, "symmetry": "A", "relative_intensity": 100, "raman_active": true, "kinetic_energy": "O 79%, Mn 15%", "motion": "stretches Mn–O"}, {"frequency_cm-1": 488, "symmetry": "A", "relative_intensity": 31, "raman_active": true, "kinetic_energy": "O 94%"}, {"frequency_cm-1": 505, "symmetry": "A", "relative_intensity": 26, "raman_active": true, "kinetic_energy": "O 94%"}, {"frequency_cm-1": 518, "symmetry": "A", "relative_intensity": 2, "raman_active": true, "kinetic_energy": "O 97%"}, {"frequency_cm-1": 536, "symmetry": "A", "relative_intensity": 36, "raman_active": true, "kinetic_energy": "O 90%", "motion": "stretches Ga–O and Mn–O"}, {"frequency_cm-1": 575, "symmetry": "A", "relative_intensity": 2, "raman_active": true, "kinetic_energy": "O 100%"}, {"frequency_cm-1": 598, "symmetry": "A", "relative_intensity": 0, "raman_active": true, "kinetic_energy": "O 97%"}, {"frequency_cm-1": 615, "symmetry": "A", "relative_intensity": 1, "raman_active": true, "kinetic_energy": "O 96%"}, {"frequency_cm-1": 656, "symmetry": "A", "relative_intensity": 0, "raman_active": true, "kinetic_energy": "O 98%", "motion": "stretches Ga–O and Mn–O"}]}, "ground_state": {"method": "r²SCAN+U", "program": "dft", "energy_above_hull_meV_per_atom": 57, "magnetic_order": "antiferromagnetic", "kind_of_order_is_decided_in_this_method": false}, "notes_on_the_results": {"notes": ["Those differ slightly, which adds to the error of any difference between the runs, and can by itself fail a check.", "The field's k-mesh was a little too coarse. So HSE06's response is corrected by half of the change that PBEsol+U shows from that mesh to a converged one, since HSE06's electronic permittivity changed by about that share in our tests. Uncorrected, the mean electronic permittivity is 4.46. In our tests HSE06's electronic permittivity was 5% below the measured one in MnO, and 7 to 25% below PBEsol+U's in four oxides.", "The Born charges, as means over directions and each element's atoms, are 3.21 for Mn, 3.39 for In, 3.57 for Ga and −2.26 for O. A line's dipole needn't follow from the mean Born charges, since their principal values run from −3.29 to −1.45 for O.", "The remaining notes are on the crystal's structure and ground state.", "The magnetic order is undecided, since the lowest states are too close to rank with confidence.", "The gap depends on the order: in r²SCAN+U and on the same k-points, another state, with a net moment of 4.0 μB per formula unit, has a gap that is 0.30 eV narrower."]}, "run_times": {"this_property": ["r²SCAN+U finite-difference Γ-point phonons with their ground state (20 atoms, 75 k-points, spin-polarised): 15 min on 16 vCPUs (Intel Xeon).", "r²SCAN+U single point with Berry-phase polarisation, 61 runs (20 atoms, 144 k-points, spin-polarised): 21 to 95 s each on 16 vCPUs, summing to 53 min.", "HSE06 single point (20 atoms, 24 k-points, spin-polarised): 7.2 min on 16 vCPUs (Intel Xeon).", "HSE06 DFPT permittivity and Born charges with their ground state (20 atoms, 24 k-points, spin-polarised): 26 min on 32 vCPUs (Intel Xeon).", "PBEsol+U single point, 4 runs (20 atoms, spin-polarised): from 18 s (24 k-points, light settings) to 36 s (48 k-points) on 4 vCPUs (Intel Xeon), summing to 1.7 min.", "PBEsol+U single point (20 atoms, 168 k-points, spin-polarised): 25 s on 16 vCPUs (AMD EPYC).", "PBEsol+U search for the lowest filling of the orbitals, 2 runs (20 atoms, 12 k-points, spin-polarised, light settings): 14 to 18 s each on 4 vCPUs (Intel Xeon).", "PBEsol+U single point with band energies, 2 runs (20 atoms, 168 k-points, spin-polarised): 30 s (bands at 133 k-points) and 53 s (bands at 22 k-points) on 16 vCPUs.", "PBEsol+U DFPT permittivity and Born charges with their ground state (20 atoms, 24 k-points, spin-polarised): 2.6 min on 16 vCPUs (Intel Xeon).", "PBEsol+U DFPT permittivity and Born charges with their ground state (20 atoms, 108 k-points, further k-points of its own for the field's response, spin-polarised): 4.8 min on 16 vCPUs (Intel Xeon).", "Together these used 37 vCPU-hours."]}}